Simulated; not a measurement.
{"series": "Responses to fields and strains: GaN with n anion vacancies and n cation vacancies, in a cell of 48 formula units, stress-free", "what_changes": "the number n", "about": "These values are gathered from the members' own records, and the series may have further members that aren't given here. A pair of members is compared in the methods that have both. The methods disagree on it if two put it in opposite orders, each by more than any stated margin, and it's otherwise too close to tell if one is within that margin. Signs are counted likewise. A percentage is null where the mean size is within the margin. Agreement between methods doesn't show that they're right.", "quantities": [{"quantity": "the wurtzite phase's static permittivity along c", "methods_and_checks": ["DFT, for one domain at 0 K, from structures that the learned potential PET-MAD proposed. Each functional has its own relaxations. Against measurements, the static permittivity of stress-free cells in r²SCAN+rVV10 had errors of +0 to +1% (2 values) in GaN."], "members": [{"member": "n = 0 (Ga48N48)", "r²SCAN+rVV10": 10.54, "r²SCAN": 10.63, "PBEsol": 11.19, "LDA": 10.7, "HSE06": 10.28}, {"member": "n = 1 (Ga47N47)", "note": "Its own record lists a doubt. In PBEsol and LDA the wurtzite phase's gap is under 0.6 eV, where a functional's error in the gap can weigh heavily on the responses.", "r²SCAN+rVV10": 10.95, "r²SCAN": 11.02, "PBEsol": 11.73, "LDA": 11.26, "HSE06": 10.63}, {"member": "n = 2 (Ga46N46)", "r²SCAN+rVV10": 11.65, "r²SCAN": 11.85, "PBEsol": 12.67, "LDA": 12.21, "HSE06": 12.01}], "agreement": {"margin": 0.05, "all methods": {"on_each_member's_sign": {"agree": 3, "disagree": 0}, "on_each_pair's_order": {"agree": 3, "disagree": 0}}, "r²SCAN against r²SCAN+rVV10": {"on_each_member's_sign": {"agree": 3, "disagree": 0}, "on_each_pair's_order": {"agree": 3, "disagree": 0}, "mean_difference": 0.12, "mean_absolute_difference_as_percent_of_the_mean_size": 1.1, "mean_absolute_difference_in_changes_between_members_as_percent_of_their_mean_size": 11.7}, "PBEsol against r²SCAN+rVV10": {"on_each_member's_sign": {"agree": 3, "disagree": 0}, "on_each_pair's_order": {"agree": 3, "disagree": 0}, "mean_difference": 0.817, "mean_absolute_difference_as_percent_of_the_mean_size": 7.4, "mean_absolute_difference_in_changes_between_members_as_percent_of_their_mean_size": 33.3}, "LDA against r²SCAN+rVV10": {"on_each_member's_sign": {"agree": 3, "disagree": 0}, "on_each_pair's_order": {"agree": 3, "disagree": 0}, "mean_difference": 0.343, "mean_absolute_difference_as_percent_of_the_mean_size": 3.1, "mean_absolute_difference_in_changes_between_members_as_percent_of_their_mean_size": 36.0}, "HSE06 against r²SCAN+rVV10": {"on_each_member's_sign": {"agree": 3, "disagree": 0}, "on_each_pair's_order": {"agree": 3, "disagree": 0}, "mean_difference": -0.0733, "mean_absolute_difference_as_percent_of_the_mean_size": 2.8, "mean_absolute_difference_in_changes_between_members_as_percent_of_their_mean_size": 61.3}}}, {"quantity": "the wurtzite phase's e33, in C/m²", "methods_and_checks": ["DFT, for one domain at 0 K, from structures that the learned potential PET-MAD proposed. Each functional has its own relaxations. This quantity wasn't checked against measurements in GaN."], "members": [{"member": "n = 0 (Ga48N48)", "r²SCAN+rVV10": 0.79, "r²SCAN": 0.73, "PBEsol": 0.75, "LDA": 0.81, "HSE06": 0.77}, {"member": "n = 1 (Ga47N47)", "note": "Its own record lists a doubt. In PBEsol and LDA the wurtzite phase's gap is under 0.6 eV, where a functional's error in the gap can weigh heavily on the responses.", "r²SCAN+rVV10": 0.76, "r²SCAN": 0.7, "PBEsol": 0.71, "LDA": 0.77, "HSE06": 0.76}, {"member": "n = 2 (Ga46N46)", "r²SCAN+rVV10": 0.57, "r²SCAN": 0.53, "PBEsol": 0.52, "LDA": 0.56, "HSE06": 0.56}], "agreement": {"margin": 0.015, "all methods": {"on_each_member's_sign": {"agree": 3, "disagree": 0}, "on_each_pair's_order": {"agree": 2, "disagree": 0, "too_close_to_tell": 1}}, "r²SCAN against r²SCAN+rVV10": {"on_each_member's_sign": {"agree": 3, "disagree": 0}, "on_each_pair's_order": {"agree": 3, "disagree": 0}, "mean_difference": -0.0533, "mean_absolute_difference_as_percent_of_the_mean_size": 7.5, "mean_absolute_difference_in_changes_between_members_as_percent_of_their_mean_size": 9.1}, "PBEsol against r²SCAN+rVV10": {"on_each_member's_sign": {"agree": 3, "disagree": 0}, "on_each_pair's_order": {"agree": 3, "disagree": 0}, "mean_difference": -0.0467, "mean_absolute_difference_as_percent_of_the_mean_size": 6.6, "mean_absolute_difference_in_changes_between_members_as_percent_of_their_mean_size": 4.5}, "LDA against r²SCAN+rVV10": {"on_each_member's_sign": {"agree": 3, "disagree": 0}, "on_each_pair's_order": {"agree": 3, "disagree": 0}, "mean_difference": 0.00667, "mean_absolute_difference_as_percent_of_the_mean_size": 1.9, "mean_absolute_difference_in_changes_between_members_as_percent_of_their_mean_size": 13.6}, "HSE06 against r²SCAN+rVV10": {"on_each_member's_sign": {"agree": 3, "disagree": 0}, "on_each_pair's_order": {"agree": 2, "disagree": 0, "too_close_to_tell": 1}, "mean_difference": -0.01, "mean_absolute_difference_as_percent_of_the_mean_size": 1.4, "mean_absolute_difference_in_changes_between_members_as_percent_of_their_mean_size": 9.1}}}, {"quantity": "the wurtzite phase's d33 with its plane clamped, in pm/V", "methods_and_checks": ["DFT, for one domain at 0 K, from structures that the learned potential PET-MAD proposed. Each functional has its own relaxations. This quantity wasn't checked against measurements in GaN."], "members": [{"member": "n = 0 (Ga48N48)", "r²SCAN+rVV10": 1.96, "r²SCAN": 1.82, "PBEsol": 1.96, "LDA": 1.98, "HSE06": 1.92}, {"member": "n = 1 (Ga47N47)", "note": "Its own record lists a doubt. In PBEsol and LDA the wurtzite phase's gap is under 0.6 eV, where a functional's error in the gap can weigh heavily on the responses.", "r²SCAN+rVV10": 2.09, "r²SCAN": 1.96, "PBEsol": 2.08, "LDA": 2.09, "HSE06": 2.09}, {"member": "n = 2 (Ga46N46)", "r²SCAN+rVV10": 1.74, "r²SCAN": 1.61, "PBEsol": 1.68, "LDA": 1.69, "HSE06": 1.71}], "agreement": {"margin": 0.05, "all methods": {"on_each_member's_sign": {"agree": 3, "disagree": 0}, "on_each_pair's_order": {"agree": 3, "disagree": 0}}, "r²SCAN against r²SCAN+rVV10": {"on_each_member's_sign": {"agree": 3, "disagree": 0}, "on_each_pair's_order": {"agree": 3, "disagree": 0}, "mean_difference": -0.133, "mean_absolute_difference_as_percent_of_the_mean_size": 6.9, "mean_absolute_difference_in_changes_between_members_as_percent_of_their_mean_size": 2.9}, "PBEsol against r²SCAN+rVV10": {"on_each_member's_sign": {"agree": 3, "disagree": 0}, "on_each_pair's_order": {"agree": 3, "disagree": 0}, "mean_difference": -0.0233, "mean_absolute_difference_as_percent_of_the_mean_size": 1.2, "mean_absolute_difference_in_changes_between_members_as_percent_of_their_mean_size": 17.1}, "LDA against r²SCAN+rVV10": {"on_each_member's_sign": {"agree": 3, "disagree": 0}, "on_each_pair's_order": {"agree": 3, "disagree": 0}, "mean_difference": -0.01, "mean_absolute_difference_as_percent_of_the_mean_size": 1.2, "mean_absolute_difference_in_changes_between_members_as_percent_of_their_mean_size": 20.0}, "HSE06 against r²SCAN+rVV10": {"on_each_member's_sign": {"agree": 3, "disagree": 0}, "on_each_pair's_order": {"agree": 3, "disagree": 0}, "mean_difference": -0.0233, "mean_absolute_difference_as_percent_of_the_mean_size": 1.2, "mean_absolute_difference_in_changes_between_members_as_percent_of_their_mean_size": 11.4}}}, {"quantity": "the wurtzite phase's thickness coupling kt², in %", "methods_and_checks": ["DFT, for one domain at 0 K, from structures that the learned potential PET-MAD proposed. Each functional has its own relaxations. This quantity wasn't checked against measurements in GaN."], "members": [{"member": "n = 0 (Ga48N48)", "r²SCAN+rVV10": 1.6, "r²SCAN": 1.4, "PBEsol": 1.5, "LDA": 1.7, "HSE06": 1.6}, {"member": "n = 1 (Ga47N47)", "note": "Its own record lists a doubt. In PBEsol and LDA the wurtzite phase's gap is under 0.6 eV, where a functional's error in the gap can weigh heavily on the responses.", "r²SCAN+rVV10": 1.6, "r²SCAN": 1.4, "PBEsol": 1.4, "LDA": 1.6, "HSE06": 1.7}, {"member": "n = 2 (Ga46N46)", "r²SCAN+rVV10": 1.0, "r²SCAN": 0.8, "PBEsol": 0.8, "LDA": 0.9, "HSE06": 0.9}], "agreement": {"margin": 0.15, "all methods": {"on_each_member's_sign": {"agree": 3, "disagree": 0}, "on_each_pair's_order": {"agree": 2, "disagree": 0, "too_close_to_tell": 1}}, "r²SCAN against r²SCAN+rVV10": {"on_each_member's_sign": {"agree": 3, "disagree": 0}, "on_each_pair's_order": {"agree": 2, "disagree": 0, "too_close_to_tell": 1}, "mean_difference": -0.2, "mean_absolute_difference_as_percent_of_the_mean_size": 14.3, "mean_absolute_difference_in_changes_between_members_as_percent_of_their_mean_size": 0.0}, "PBEsol against r²SCAN+rVV10": {"on_each_member's_sign": {"agree": 3, "disagree": 0}, "on_each_pair's_order": {"agree": 2, "disagree": 0, "too_close_to_tell": 1}, "mean_difference": -0.167, "mean_absolute_difference_as_percent_of_the_mean_size": 11.9, "mean_absolute_difference_in_changes_between_members_as_percent_of_their_mean_size": 16.7}, "LDA against r²SCAN+rVV10": {"on_each_member's_sign": {"agree": 3, "disagree": 0}, "on_each_pair's_order": {"agree": 2, "disagree": 0, "too_close_to_tell": 1}, "mean_difference": 0.0, "mean_absolute_difference_as_percent_of_the_mean_size": 4.8, "mean_absolute_difference_in_changes_between_members_as_percent_of_their_mean_size": 33.3}, "HSE06 against r²SCAN+rVV10": {"on_each_member's_sign": {"agree": 3, "disagree": 0}, "on_each_pair's_order": {"agree": 2, "disagree": 0, "too_close_to_tell": 1}, "mean_difference": 0.0, "mean_absolute_difference_as_percent_of_the_mean_size": 4.8, "mean_absolute_difference_in_changes_between_members_as_percent_of_their_mean_size": 33.3}}}, {"quantity": "the wurtzite phase's C33, in GPa", "methods_and_checks": ["DFT, for one domain at 0 K, from structures that the learned potential PET-MAD proposed. Each functional has its own relaxations. Against measurements, the stiffness of stress-free cells in r²SCAN+rVV10 had errors of −2 to +5% (5 values) in GaN."], "members": [{"member": "n = 0 (Ga48N48)", "r²SCAN+rVV10": 404.0, "r²SCAN": 399.0, "PBEsol": 382.0, "LDA": 409.0, "HSE06": 401.0}, {"member": "n = 1 (Ga47N47)", "note": "Its own record lists a doubt. In PBEsol and LDA the wurtzite phase's gap is under 0.6 eV, where a functional's error in the gap can weigh heavily on the responses.", "r²SCAN+rVV10": 364.0, "r²SCAN": 360.0, "PBEsol": 343.0, "LDA": 367.0, "HSE06": 362.0}, {"member": "n = 2 (Ga46N46)", "r²SCAN+rVV10": 330.0, "r²SCAN": 327.0, "PBEsol": 310.0, "LDA": 332.0, "HSE06": 329.0}], "agreement": {"margin": 1.5, "all methods": {"on_each_member's_sign": {"agree": 3, "disagree": 0}, "on_each_pair's_order": {"agree": 3, "disagree": 0}}, "r²SCAN against r²SCAN+rVV10": {"on_each_member's_sign": {"agree": 3, "disagree": 0}, "on_each_pair's_order": {"agree": 3, "disagree": 0}, "mean_difference": -4.0, "mean_absolute_difference_as_percent_of_the_mean_size": 1.1, "mean_absolute_difference_in_changes_between_members_as_percent_of_their_mean_size": 2.7}, "PBEsol against r²SCAN+rVV10": {"on_each_member's_sign": {"agree": 3, "disagree": 0}, "on_each_pair's_order": {"agree": 3, "disagree": 0}, "mean_difference": -21.0, "mean_absolute_difference_as_percent_of_the_mean_size": 5.7, "mean_absolute_difference_in_changes_between_members_as_percent_of_their_mean_size": 2.7}, "LDA against r²SCAN+rVV10": {"on_each_member's_sign": {"agree": 3, "disagree": 0}, "on_each_pair's_order": {"agree": 3, "disagree": 0}, "mean_difference": 3.33, "mean_absolute_difference_as_percent_of_the_mean_size": 0.9, "mean_absolute_difference_in_changes_between_members_as_percent_of_their_mean_size": 4.1}, "HSE06 against r²SCAN+rVV10": {"on_each_member's_sign": {"agree": 3, "disagree": 0}, "on_each_pair's_order": {"agree": 3, "disagree": 0}, "mean_difference": -2.0, "mean_absolute_difference_as_percent_of_the_mean_size": 0.5, "mean_absolute_difference_in_changes_between_members_as_percent_of_their_mean_size": 2.7}}}]}